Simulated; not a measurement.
{"formula": "Ba3EuBr4F4", "space_group": "P4mm", "property": "electric field gradients and quadrupole couplings", "method": {"name": "r²SCAN+rVV10", "program": "dft", "known_error": "In our tests on 74 crystals, none a known magnet or with a U, 83 quadrupole couplings lay typically 10% from the measured ones, but small ones can be far off, and in four salts with nearly degenerate d orbitals Fe's Mössbauer splittings were mostly 1.6 to 3 times too large."}, "notes": ["The gradients are for atoms at rest. Vzz is the tensor's principal value of largest size. A coupling is the size of eQVzz/h, for the isotope's tabulated quadrupole moment Q (Stone, IAEA, INDC(NDS)-0833, 2021). A site's number counts its element's sites in the structure's order.", "Spin–orbit coupling is left out, which can move the gradients at and beside Eu. In our tests it moved some heavy elements' by next to nothing, and Bi's in Bi₂Se₃ by over half.", "We haven't compared a gradient at Eu with measurement, so the known error doesn't cover it.", "The gradients are those of the magnetic state, whose order, uneven filling of the orbitals or slight distortion can give a site a gradient or an asymmetry that the structure's symmetry forbids. Where it makes a site's atoms differ, the largest is given. An NQR line leaves out the hyperfine field of that order, which would split it.", "The remaining notes are on the crystal's structure and ground state.", "r²SCAN can make the volume of a compound of divalent Eu 5% too small.", "r²SCAN puts europium's filled 4f states too high, so the real gap may be much wider than r²SCAN's.", "r²SCAN+rVV10 can choose the wrong magnetic order, or give one to a crystal that really has none."], "caution": "Some of these results are doubtful; see the notes after them.", "values": {"sites": {"Ba1": {"Vzz_1e21_V_per_m2": 2.55, "asymmetry": 0.0, "isotope": "137Ba", "quadrupole_coupling_size_MHz": 14.5, "highest_NQR_line_MHz": 7.27}, "Ba2": {"Vzz_1e21_V_per_m2": 1.5, "asymmetry": 0.0, "isotope": "137Ba", "quadrupole_coupling_size_MHz": 8.54, "highest_NQR_line_MHz": 4.27}, "Ba3": {"Vzz_1e21_V_per_m2": 3.4, "asymmetry": 0.0, "isotope": "137Ba", "quadrupole_coupling_size_MHz": 19.4, "highest_NQR_line_MHz": 9.69}, "Eu": {"Vzz_1e21_V_per_m2": 6.18, "asymmetry": 0.0, "isotope": "151Eu", "quadrupole_coupling_size_MHz": 135, "highest_NQR_line_MHz": 40.5}, "Br1": {"Vzz_1e21_V_per_m2": -4.25, "asymmetry": 0.0, "Vzz_axis": "along c (towards a neighbouring Ba)", "isotope": "79Br", "quadrupole_coupling_size_MHz": 31.7, "highest_NQR_line_MHz": 15.8}, "Br2": {"Vzz_1e21_V_per_m2": -1.77, "asymmetry": 0.0, "Vzz_axis": "along c (towards a neighbouring Ba)", "isotope": "79Br", "quadrupole_coupling_size_MHz": 13.2, "highest_NQR_line_MHz": 6.61}, "Br3": {"Vzz_1e21_V_per_m2": 0.51, "asymmetry": 0.0, "Vzz_axis": "along c (towards a neighbouring Eu)", "isotope": "79Br", "quadrupole_coupling_size_MHz": 3.8, "highest_NQR_line_MHz": 1.9}, "Br4": {"Vzz_1e21_V_per_m2": -0.89, "asymmetry": 0.0, "Vzz_axis": "along c (towards a neighbouring Ba)", "isotope": "79Br", "quadrupole_coupling_size_MHz": 6.68, "highest_NQR_line_MHz": 3.34}, "F1": {"Vzz_1e21_V_per_m2": 1.9, "asymmetry": 0.12}, "F2": {"Vzz_1e21_V_per_m2": 0.067, "asymmetry": 0.87}}}, "structure": {"cell": {"a": 4.42, "c": 14.713}, "sites": [["Ba", "1a", 0, 0, 0], ["Ba", "1a", 0, 0, 0.4862], ["Ba", "1b", 0.5, 0.5, 0.6841], ["Eu", "1b", 0.5, 0.5, 0.1842], ["Br", "1a", 0, 0, 0.2584], ["Br", "1a", 0, 0, 0.7667], ["Br", "1b", 0.5, 0.5, 0.4034], ["Br", "1b", 0.5, 0.5, 0.9187], ["F", "2c", 0.5, 0, 0.0978], ["F", "2c", 0.5, 0, 0.5855]], "relaxed_in": "r²SCAN+rVV10", "starting_structure": "a calculated one, made by putting other elements into a structure from the Materials Project or the Crystallography Open Database and relaxing it with the learned potential PET-OMat"}, "ground_state": {"method": "r²SCAN+rVV10", "program": "dft", "energy_above_hull_meV_per_atom": 12, "magnetic_order": "ferromagnetic", "kind_of_order_is_decided_in_this_method": false}, "notes_on_the_results": {"notes": ["By Löwdin's projections, Br1's p orbital along the axis of Vzz holds 1.81 electrons, and the two across it 1.80 each on average; Br2's p orbital along the axis of Vzz holds 1.81 electrons, and the two across it 1.80 each on average; Br4's p orbital along the axis of Vzz holds 1.81 electrons, and the two across it 1.80 each on average. These counts move charge from anions to cations, so they compare only between sites with like neighbours, and to about 0.03 electron. In our tests an imbalance of under 0.2 electron followed the gradient poorly.", "Where the asymmetry is near 1, Vzz's sign and axis say little.", "The remaining notes are on the crystal's structure and ground state.", "The magnetic order is undecided, since the lowest states are too close to rank with confidence."]}, "run_times": {"this_property": ["r²SCAN+rVV10 single point with electric field gradients (12 atoms, 144 k-points, spin-polarised): 35 s on 16 vCPUs (Intel Xeon).", "r²SCAN+rVV10 single point (12 atoms, 144 k-points, spin-polarised): 51 s on 16 vCPUs (Intel Xeon).", "Together these used 23 vCPU-minutes."]}}